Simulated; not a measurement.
{"formula": "K2SrTiO4", "space_group": "Pmn2_1", "property": "spin–orbit splittings at the band edges", "method": {"name": "r²SCAN with spin–orbit coupling", "program": "dft", "known_error": "In our tests on 11 semiconductors with no atom heavier than tellurium, r²SCAN's split-off energies were typically 5% under the measured ones (in Carrier and Wei, arXiv:cond-mat/0403409), while its gaps are usually too narrow, and its spin splittings have had only one test against measurement (Sakano et al., arXiv:1205.3005)."}, "notes": ["The bands, and so the gap, were made self-consistent with spin–orbit coupling, with no atom moved.", "The remaining notes are on the crystal's structure and ground state.", "In a wide-gap oxide of Ti, V, Nb, Ta, Mo or W, the gap in r²SCAN is typically 0 to 15% below the measured edge of absorption, by our tests."], "structure": {"cell": {"a": 7.249, "b": 7.293, "c": 5.872}, "sites": [["K", "4b", 0.2366, 0.1541, 0], ["Sr", "2a", 0, 0.3787, 0.4871], ["Ti", "2a", 0, 0.6713, 0.9731], ["O", "2a", 0, 0.4342, 0.0766], ["O", "2a", 0, 0.664, 0.6658], ["O", "4b", 0.2135, 0.7913, 0.0546]], "relaxed_in": "r²SCAN", "starting_structure": "a calculated one from the Alexandria database"}, "values": {"r²SCAN_gap_without_the_coupling_eV": 3.9, "r²SCAN_gap_with_the_coupling_eV": 3.9, "valence_top_at": "Γ", "conduction_bottom_at": "Γ", "valence_spin_splitting_meV": 0, "valence_spin_splitting_coefficient_α_eV_Å": "under 0.05", "conduction_spin_splitting_meV": 0, "conduction_spin_splitting_coefficient_α_eV_Å": "under 0.05"}, "ground_state": {"method": "r²SCAN", "program": "dft", "energy_above_hull_meV_per_atom": 60, "magnetic_order": "none"}, "notes_on_the_results": {"notes": ["Without the coupling, neither edge is a threefold level that lies clear of the other bands, so no split-off energy is given.", "Spins at the valence edge: the band's two branches lie within 1 meV of each other. Near Γ they have no splitting that is linear in k, or one with a coefficient under 0.05 eV Å. The fit gives about 0.010, which is too small to be resolved here.", "Spins at the conduction edge: the band's two branches lie within 1 meV of each other. Near Γ they have no splitting that is linear in k, or one with a coefficient under 0.05 eV Å."]}, "run_times": {"this_property": ["r²SCAN+SOC single point with band energies (16 atoms, 36 k-points, with a search for the band edges over many further k-points): 1.8 min on 16 vCPUs (Intel Xeon)."]}}